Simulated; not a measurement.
{"formula": "Ti6GaC3", "space_group": "P2_1/m", "property": "relaxed structure and formation energy", "method": {"name": "r²SCAN", "program": "dft", "known_error": "On alloys and other crystals with few anions or none in our tests, it missed measured formation enthalpies by 0.05 eV per atom and volumes by 1.5% on average. Its competing phases and elements may have used any of our builds. Put on one zero, their energies agreed within 0.13 meV per atom in nine of ten, but about one magnetic run in fifty ended in another state."}, "notes": ["A learned potential took the relaxation's first steps, and DFT finished it. No distortion of lower symmetry was looked for, except any that an order of spins or orbitals brings, so the crystal may be unstable against one.", "The hull is built from a list of measured and predicted phases of these elements, in the same method. Most of those were relaxed by a learned potential and then loosely by DFT, which in a few left the potential's cell as it was.", "In our tests the cohesive energies of 22 transition metals missed by 0.4 eV per atom on average, and a compound carries its elements' errors in proportion.", "The states at the Fermi level are averaged over about 0.1 eV.", "A label such as Ti1 counts that element's sites, in the structure's order.", "The formation energy is relative to ω-Ti (lower in r²SCAN than its usual form), α-Ga and graphite.", "Our list of phases has no other structure of this formula, so none was compared."], "caution": "Some of these results are doubtful; see the notes after them.", "structure": {"cell": {"a": 8.971, "b": 3.061, "c": 9.833, "beta": 103.33}, "sites": [["Ti", "2e", 0.024, 0.25, 0.1293], ["Ti", "2e", 0.1776, 0.25, 0.7445], ["Ti", "2e", 0.3075, 0.25, 0.2918], ["Ti", "2e", 0.4212, 0.25, 0.5858], ["Ti", "2e", 0.7081, 0.25, 0.9727], ["Ti", "2e", 0.8823, 0.25, 0.5409], ["Ga", "2e", 0.5485, 0.25, 0.1737], ["C", "2e", 0.1326, 0.25, 0.9487], ["C", "2e", 0.6522, 0.25, 0.5635], ["C", "2e", 0.9808, 0.25, 0.3475]], "relaxed_in": "r²SCAN", "before_relaxation": {"source": "a calculated one from the Alexandria database", "space_group": "P2_1/m", "cell": {"a": 9.049, "b": 3.07, "c": 9.817, "beta": 103.33}, "sites": [["Ti", "2e", 0.0239, 0.25, 0.1308], ["Ti", "2e", 0.1783, 0.25, 0.7451], ["Ti", "2e", 0.3082, 0.25, 0.2912], ["Ti", "2e", 0.4218, 0.25, 0.586], ["Ti", "2e", 0.7106, 0.25, 0.9725], ["Ti", "2e", 0.8832, 0.25, 0.5426], ["Ga", "2e", 0.5472, 0.25, 0.1706], ["C", "2e", 0.1319, 0.25, 0.9493], ["C", "2e", 0.6515, 0.25, 0.5631], ["C", "2e", 0.9778, 0.25, 0.3481]]}}, "values": {"formation_energy_eV_per_atom": -0.725, "energy_above_hull_meV_per_atom": 106, "cohesive_energy_eV_per_atom": 6.1, "band_gap_eV": 0.0, "states_at_fermi_level_per_eV_per_atom": 0.49, "unenhanced_sommerfeld_coefficient_mJ_per_K2_per_mol_of_atoms": 1.16, "density_g_per_cm3": 4.97, "volume_Å3_per_atom": 13.14, "magnetic_order": "ferromagnetic", "kind_of_order_is_decided_in_this_method": false, "net_moment_μB_per_formula_unit": 0.44, "dimensions_of_bonding": 3, "is_polar": false, "nearest_neighbours_Å": {"Ti–C": 2.06, "Ti–Ga": 2.68}, "neighbours": {"Ti1": "4 C (2 at 2.10, 1 at 2.21 and 1 at 2.27 Å) and 10 Ti at 2.67 to 3.20 Å", "Ti2 and Ti4": "3 C at 2.12 to 2.14 Å, 2 Ga at 2.78 to 2.85 Å and 10 Ti at 2.84 to 3.13 Å", "Ti3": "2 C at 2.06 Å (96° apart), 10 Ti at 2.67 to 3.06 Å and 1 Ga at 2.68 Å", "Ti5": "2 C at 2.11 Å (93° apart), 3 Ga (1 at 2.70 and 2 at 2.86 Å) and 9 Ti at 2.90 to 3.20 Å", "Ti6": "4 C (2 at 2.11, 1 at 2.13 and 1 at 2.27 Å) and 11 Ti at 2.87 to 3.13 Å", "Ga": "8 Ti at 2.68 to 2.86 Å and 2 Ga at 3.06 Å", "C1": "6 Ti at 2.10 to 2.21 Å [CTi₆ octahedron, angles 85 to 95°]", "C2": "6 Ti (2 at 2.06, 2 at 2.12 and 2 at 2.13 Å) [CTi₆ octahedron, angles 85 to 96°]", "C3": "6 Ti (2 at 2.11, 2 at 2.14 and 2 at 2.27 Å) [CTi₆ octahedron, angles 81 to 107°]"}, "lowest_mixture_of_other_formulas": [{"formula": "Ti3C2", "space_group": "Fddd", "share_of_atoms": 0.5, "formation_energy_eV_per_atom": -0.903, "structure_is_from": "Alexandria"}, {"formula": "Ti3GaC", "space_group": "Cmcm", "share_of_atoms": 0.5, "formation_energy_eV_per_atom": -0.757, "structure_is_from": "OQMD"}], "energy_above_that_mixture_meV_per_atom": 106}, "notes_on_the_results": {"notes": ["Through its 2 to 4 C, each Ti shares edges with 1 to 5 Ti, and corners with 8 to 14 Ti (Ti–C–Ti 87 to 180°). That count leaves out Ga.", "The magnetic order is undecided, since a rougher run with opposed spins, which are slight within the atomic spheres, ended near or below parallel spins and wasn't followed up. DFT often gives a metal weak moments that the real one lacks, so this one's may not be real."]}, "run_times": {"relaxation_and_ground_state": ["The learned potential PET-MAD, first guess at the structure, which DFT may not use (20 atoms): 15 s on 4 vCPUs (AMD EPYC).", "r²SCAN single point, 10 runs: from 26 s (20 atoms, 42 k-points, spin-polarised) to 5.0 min (40 atoms, 60 k-points, spin-polarised, light settings) on 4 vCPUs, summing to 16 min.", "r²SCAN single point, 2 runs (20 atoms, spin-polarised): 9 s (120 k-points, light settings) and 46 s (330 k-points) on 16 vCPUs (AMD EPYC).", "r²SCAN relaxation (20 atoms, 140 k-points, spin-polarised, 6 steps): 5 s on one H100 GPU.", "r²SCAN relaxation, 2 runs (20 atoms, 4 steps): 13 s (140 k-points) and 32 s (330 k-points) on 16 vCPUs.", "r²SCAN single point with band energies (20 atoms, 330 k-points, bands at 268 k-points, spin-polarised): 81 s on 16 vCPUs (AMD EPYC).", "Together these used 1.9 vCPU-hours and 5 s of an H100."]}}